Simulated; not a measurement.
{"formula": "Ba3GaS4Br", "space_group": "Pnma", "property": "Bader charges", "method": {"name": "r²SCAN+rVV10, with Bader's analysis of the density", "program": "our DFT code", "known_error": "In our tests on over 100 crystals, our DFT code's and VASP's mean charges of an element differed by 0.01 e in the median, and by about 0.3 e at most, in perchlorates, where our DFT code's match a calculation with all the electrons."}, "notes": ["A Bader charge is not an oxidation state: in a salt it's usually smaller, and in an alloy it also counts how the atoms share the space.", "Our own script averages the atoms' charges, and gives any maximum of the density on a bond between two like atoms of a non-metal or metalloid to those atoms.", "The remaining notes are on the crystal's structure and ground state.", "The gap in r²SCAN+rVV10 is typically 20 to 30% too narrow, by our tests."], "structure": {"cell": {"a": 12.38, "b": 9.638, "c": 8.455}, "sites": [["Ba", "4c", 0.0244, 0.25, 0.0845], ["Ba", "8d", 0.164, 0.0198, 0.5864], ["Ga", "4c", 0.3936, 0.25, 0.8093], ["S", "4c", 0.2136, 0.25, 0.8593], ["S", "4c", 0.4925, 0.25, 0.0355], ["S", "8d", 0.0724, 0.549, 0.1869], ["Br", "4c", 0.267, 0.25, 0.3293]], "relaxed_in": "r²SCAN+rVV10", "starting_structure": "a measured one from the Crystallography Open Database"}, "values": {"mean_charges_e": {"Ba": 1.51, "Ga": 1.27, "S": -1.25, "Br": -0.8}, "mean_basin_volumes_Å3": {"Ba": 26.6, "Ga": 11.5, "S": 31.4, "Br": 35.4}}, "ground_state": {"method": "r²SCAN+rVV10", "program": "our DFT code", "energy_above_hull_meV_per_atom": 0, "magnetic_order": "none"}, "run_times": {"this_property": ["Our DFT code, r²SCAN+rVV10 single point with Bader charges (36 atoms, 54 k-points): 37 s on 16 vCPUs (AMD EPYC)."]}}